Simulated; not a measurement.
{"formula": "CaIrGe2Si", "space_group": "I4mm", "property": "orbital make-up of the electronic states", "method": {"name": "r²SCAN, with Löwdin's projections of the states", "program": "our DFT code", "known_error": "In our tests on 61 crystals, our DFT code and VASP agreed within 0.05 eV on a centre and 1 point on a share nine times in ten, but another choice of orbitals often changes a share by 10 to 60% of itself, and typically moves a centre by 0.1 eV, or by 0.3 for an early metal's d and 0.7 for a metal's p."}, "notes": ["Our DFT code projects the states on free atoms' orbitals, made orthogonal by Löwdin's method, and our own script averages over energy, so counts and shares are approximate.", "A shell's centre is the mean energy of the middle 80% of its filled states, over all its element's atoms, and its marks are the means around their 10% and 90% points. Its count includes its share of the bonds, so a formally empty shell has one too.", "Energies are from the Fermi level, and states are counted down to −12 eV, or −17 for Ge 4s, Ge 4p and Si 3p. A shell may have gaps between its marks, so its centre is a mean and needn't be a level. Weight in a distant band can pull a mark far out, and the centre too.", "Densities of states are of both spins, and are converged to about 5%, except beside narrow peaks and in dips. Those at the Fermi level are averaged over about 0.1 eV, so beside a steep edge they take in its tail.", "The rest of the states lies in shells that aren't named, such as most elements' outer s, or in no orbital, as between the atoms. Most metals' empty p shells aren't projected on, so their neighbours' counts and shares take in part of that weight.", "The empty d shell of Ca is projected on for the shares, and not for the counts.", "The d shell of Ca is wide enough to take in part of the neighbours' states, so its weight at the Fermi level can be too high.", "These states are calculated without spin–orbit coupling, which would split Ir 5d."], "structure": {"cell": {"a": 4.37, "c": 9.812}, "sites": [["Ca", "2a", 0, 0, 0], ["Ir", "2a", 0, 0, 0.3592], ["Ge", "4b", 0, 0.5, 0.2444], ["Si", "2a", 0, 0, 0.5915]], "relaxed_in": "r²SCAN", "starting_structure": "a calculated one from the Open Quantum Materials Database"}, "values": {"filled_shells": {"Ir 5d": {"electrons_per_atom": 8.2, "centre_eV": -3.28, "lower_mark_eV": -5.6, "upper_mark_eV": -1.3}, "Ge 4s": {"electrons_per_atom": 1.5, "centre_eV": -8.57, "lower_mark_eV": -11.6, "upper_mark_eV": -2.1}, "Ge 4p": {"electrons_per_atom": 2.8, "centre_eV": -3.74, "lower_mark_eV": -8.4, "upper_mark_eV": -0.8}, "Si 3p": {"electrons_per_atom": 2.9, "centre_eV": -3.59, "lower_mark_eV": -8.5, "upper_mark_eV": -0.8}}, "states_at_the_fermi_level_per_eV_per_atom": 0.34, "mean_states_per_eV_per_atom_in_ranges_from_the_fermi_level": {"−1.5 to 0 eV": 0.45, "−0.3 to 0 eV": 0.33, "0 to 0.3 eV": 0.32, "0 to 1.5 eV": 0.29}, "shares_at_the_fermi_level_percent": {"Ge 4p": 25, "Si 3p": 24, "Ir 5d": 21, "Ca 3d": 12, "Ge 4s": 6, "the rest": 11}, "states_at_the_fermi_level_per_eV_per_atom_of_its_element": {"Ca 3d": 0.19, "Ir 5d": 0.36, "Ge 4s": 0.052, "Ge 4p": 0.21, "Si 3p": 0.41}}, "ground_state": {"method": "r²SCAN", "program": "our DFT code", "energy_above_hull_meV_per_atom": 121, "magnetic_order": "none"}, "notes_on_the_results": {"notes": ["Within 1.5 eV of the Fermi level the density of states, per eV and atom and averaged over about 0.1 eV, is highest (0.61) at −1.00 eV. Within 1.5 eV of the Fermi level it is lowest (0.21) at the upper end of that range."]}, "run_times": {"this_property": ["Our DFT code, r²SCAN single point with density of states, 2 runs (5 atoms, 9×9×9 k-mesh, 17×17×17 k-mesh for the density of states): 47 to 51 s each on 4 vCPUs (AMD EPYC).", "Of these, the runs added for the analysis of the shells (methods run: r²SCAN) used 3.1 vCPU-minutes.", "Of these, the runs added for the analysis of the Fermi level (methods run: r²SCAN) used 3.4 vCPU-minutes.", "A calculation may also rest on runs that weren't added for it."]}}